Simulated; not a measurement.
{"formula": "MnC6O6N2H6S2F6", "space_group": "P-1", "property": "surface energy and band edges", "of": {"face": "(0 1 -2)", "termination": "O, with OHSF at 0.44 Å beneath it as cut"}, "method": {"name": "r²SCAN+U+rVV10 (U = 1.7 eV on Mn) on a slab, with HSE06 for the band edges that are marked so", "program": "dft"}, "notes": ["The cut parts a slightly buckled plane of atoms, and a face that ends in the whole plane can have very different values.", "The cut breaks 2.1 Mn–O (2.17 Å) and 2.1 O–S (1.46 Å) bonds per nm², for the two new faces together.", "With a U, the d or f electrons at a face may have several states, and no other was sought.", "The slab is bare and stoichiometric. A learned potential (PET-OMat) chose its cut and starting positions, from which r²SCAN+U+rVV10 relaxed it, with its middle held.", "The remaining notes are on the crystal's structure and ground state.", "In our tests on oxides of divalent Mn or Ni, the gap in r²SCAN with a U was mostly too narrow, by up to 1.8 eV.", "r²SCAN+U+rVV10 can choose the wrong magnetic order, or give one to a crystal that really has none."], "caution": "Some of these results are doubtful; see the notes after them.", "values": {"surface_energy_J_per_m2": null, "ionisation_energy_eV": null, "electron_affinity_eV": null}, "structure": {"cell": {"a": 5.145, "b": 8.052, "c": 8.823, "alpha": 77.67, "beta": 75.42, "gamma": 75.4}, "sites": [["Mn", "1a", 0, 0, 0], ["C", "2i", 0.0794, 0.2991, 0.1617], ["C", "2i", 0.2306, 0.4123, 0.1906], ["C", "2i", 0.4168, 0.7813, 0.4259], ["O", "2i", 0.2153, 0.8246, 0.1738], ["O", "2i", 0.3384, 0.3712, 0.8206], ["O", "2i", 0.3844, 0.0547, 0.8488], ["N", "2i", 0.0358, 0.7924, 0.8665], ["H", "2i", 0.1272, 0.4651, 0.2993], ["H", "2i", 0.2414, 0.5197, 0.0921], ["H", "2i", 0.4376, 0.3401, 0.2001], ["S", "2i", 0.4883, 0.7941, 0.2088], ["F", "2i", 0.2755, 0.932, 0.4694], ["F", "2i", 0.2726, 0.6584, 0.4963], ["F", "2i", 0.3458, 0.2608, 0.5255]], "relaxed_in": "r²SCAN+U+rVV10 (U = 1.7 eV on Mn)", "starting_structure": "a measured one from the Crystallography Open Database", "slab": {"atoms": 145, "thickness_A": 17.3, "surface_cell": {"a": 5.14, "b": 18.97, "gamma": 93.4}}}, "ground_state": {"method": "r²SCAN+U+rVV10", "program": "dft", "energy_above_hull_meV_per_atom": 286, "magnetic_order": "ferromagnetic", "kind_of_order_is_decided_in_this_method": false}, "notes_on_the_results": {"notes": ["The slab, or the cell that it's set against, may not have kept the crystal's state of spins and orbitals, since the slab has under a quarter of that cell's gap. So its figures are unreliable, and none is given as a value.", "The remaining notes are on the crystal's structure and ground state.", "The crystal's relaxation moved far from the starting structure.", "Its volume ends 9% smaller and its cell's c ends 10% shorter than in the measured structure from which it began. The calculation leaves out thermal and zero-point expansion.", "The magnetic order is undecided, since the lowest states are too close to rank with confidence.", "The gap depends on the order: in r²SCAN+U+rVV10 and on the same k-points, another state, with opposed spins and no net moment, has a gap that is 0.16 eV wider."], "on_the_method": {"known_error": "None applies, since it gives no value."}}, "run_times": {"this_property": ["The learned potential PET-OMat, first guess at the structure, which DFT may not use (29 atoms): 17 s on 4 vCPUs (Intel Xeon).", "The learned potential PET-OMat, screening and relaxations of candidate slabs, 3 runs (at most 96 atoms): from 5.3 min (1 face) to 16 min (14 faces) on 16 vCPUs (AMD EPYC), summing to 27 min.", "r²SCAN+U+rVV10 relaxation in a fixed cell, 5 runs (spin-polarised, cell with vacuum): from 3.3 min (87 atoms, 4 k-points, 16 steps) to 14 min (145 atoms, 14 k-points, 10 steps) on 16 vCPUs (Intel Xeon), summing to 41 min.", "r²SCAN+U+rVV10 single point, 8 runs (spin-polarised): from 27 s (29 atoms, 56 k-points) to 19 min (145 atoms, 33 k-points, cell with vacuum) on 16 vCPUs (Intel Xeon), summing to 41 min.", "r²SCAN+U+rVV10 single point with band energies, 4 runs (spin-polarised): from 7 s (29 atoms, 18 k-points, bands at 1 k-point) to 11 min (145 atoms, 33 k-points, bands at 14 k-points, cell with vacuum) on 16 vCPUs (Intel Xeon), summing to 21 min.", "HSE06 single point with band energies (29 atoms, 18 k-points, bands at 4 k-points, spin-polarised): 66 s on 16 vCPUs (Intel Xeon).", "HSE06 single point (87 atoms, 8 k-points, spin-polarised, cell with vacuum): 17 min on 32 vCPUs (Intel Xeon).", "HSE06 single point (87 atoms, 3 k-points, spin-polarised, cell with vacuum): 8.8 min on 16 vCPUs (Intel Xeon).", "Together these used 46 vCPU-hours.", "These runs were for 2 cuts of its faces together."]}}